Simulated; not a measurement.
{"formula": "Ag2CuP2O7", "space_group": "C2/c", "property": "relaxed structure and formation energy", "method": {"name": "r²SCAN", "program": "dft", "known_error": "On oxides and halides in our tests, it missed measured formation enthalpies by 0.07 eV per atom and volumes by 1% on average. Its competing phases and elements may have used any of our builds. Put on one zero, their energies agreed within 0.13 meV per atom in nine of ten, but about one magnetic run in fifty ended in another state."}, "notes": ["The hull is built from a list of measured and predicted phases of these elements, in the same method. Most of those were relaxed by a learned potential and then loosely by DFT, which in a few left the potential's cell as it was.", "In our tests the cohesive energies of 22 transition metals missed by 0.4 eV per atom on average, and a compound carries its elements' errors in proportion.", "A label such as O1 counts that element's sites, in the structure's order.", "The formation energy is relative to fcc Ag, fcc Cu, black P (measured enthalpies usually start from red P or else from white P, which lies higher) and O₂ molecules.", "Our list of phases has no other structure of this formula, so none was compared.", "The relaxed crystal is itself among the listed phases, one from the Materials Project.", "r²SCAN binds monovalent Cu in oxides too weakly against divalent Cu and the metal, by about 0.1 eV for each Cu atom in our test against measurement. So it makes Cu₂O unstable against CuO and Cu, though the real one is stable.", "r²SCAN can choose the wrong magnetic order, or give one to a crystal that really has none."], "caution": "Some of these results are doubtful; see the notes after them.", "values": {"formation_energy_eV_per_atom": -1.611, "energy_above_hull_meV_per_atom": 0, "cohesive_energy_eV_per_atom": 4.63, "band_gap_eV": 1.24, "gap_is_direct": false, "least_direct_gap_eV": 1.3, "density_g_per_cm3": 4.67, "volume_Å3_per_atom": 13.42, "magnetic_order": "antiferromagnetic", "kind_of_order_is_decided_in_this_method": true, "net_moment_μB_per_formula_unit": 0.0, "dimensions_of_bonding": 3, "is_polar": false, "nearest_neighbours_Å": {"P–O": 1.5, "Cu–O": 1.92, "Ag–O": 2.3}, "neighbours": {"Ag": "6 O at 2.30 to 2.85 Å and 2 Ag at 2.87 Å", "Cu": "4 O (2 at 1.92 and 2 at 1.94 Å) [CuO₄ square, angles 86 to 94°]", "P": "4 O at 1.50 to 1.62 Å", "O1": "2 P at 1.62 Å (120° apart)", "O2": "1 P at 1.54 Å, 1 Cu at 1.92 Å (P–O–Cu 130°) and 1 Ag at 2.34 Å", "O3": "1 P at 1.53 Å, 1 Cu at 1.94 Å (P–O–Cu 131°) and 2 Ag at 2.65 and 2.69 Å", "O4": "1 P at 1.50 Å and 3 Ag (1 at 2.30, 1 at 2.44 and 1 at 2.85 Å)"}, "shortest_distances_of_other_pairs_Å": {"Ag–Cu": 3.44}, "lowest_mixture_of_other_formulas": [{"formula": "Cu2P2O7", "space_group": "C2/c", "share_of_atoms": 0.458, "formation_energy_eV_per_atom": -1.811, "structure_is_from": "the Materials Project"}, {"formula": "Ag3PO4", "space_group": "C2/c", "share_of_atoms": 0.333, "formation_energy_eV_per_atom": -1.234, "structure_is_by_analogy": true}, {"formula": "AgPO3", "space_group": "P2_1/c", "share_of_atoms": 0.208, "formation_energy_eV_per_atom": -1.708, "structure_is_from": "the Materials Project"}], "energy_above_that_mixture_meV_per_atom": -14}, "structure": {"cell": {"a": 16.031, "b": 5.438, "c": 8.487, "beta": 119.45}, "sites": [["Ag", "8f", 0.2355, 0.1574, 0.2857], ["Cu", "4a", 0, 0, 0], ["P", "8f", 0.1007, 0.3428, 0.8455], ["O", "4e", 0, 0.5091, 0.25], ["O", "8f", 0.1005, 0.1898, -0.0027], ["O", "8f", 0.1014, 0.1821, 0.6976], ["O", "8f", 0.1802, 0.4711, 0.4181]], "relaxed_in": "r²SCAN", "before_relaxation": {"source": "a calculated one from the Materials Project", "space_group": "C2/c", "cell": {"a": 15.852, "b": 5.71, "c": 8.403, "beta": 117.14}, "sites": [["Ag", "8f", 0.2334, 0.1385, 0.2939], ["Cu", "4a", 0, 0, 0], ["P", "8f", 0.1003, 0.3354, 0.8439], ["O", "4e", 0, 0.5216, 0.25], ["O", "8f", 0.0997, 0.2002, 0.0028], ["O", "8f", 0.1019, 0.1698, 0.6994], ["O", "8f", 0.1804, 0.4878, 0.4057]]}}, "notes_on_the_results": {"notes": ["DFT reaches this structure both by itself and after a learned potential has taken the relaxation's first steps. No distortion of lower symmetry was looked for, except any that an order of spins or orbitals brings, so the crystal may be unstable against one.", "Through its 6 O, Ag shares edges with 3 Ag, 1 Cu and 1 P, and corners with 2 Ag (Ag–O–Ag 125°), 1 Cu and 4 P. Through its 4 O, Cu shares edges with 2 Ag, and corners with 2 Ag and 4 P. Through its 4 O, P shares an edge with 1 Ag, and corners with 4 Ag, 2 Cu and 1 P (P–O–P 120°).", "The Ag₃PO₄ in the mixture lies 12 meV per atom below a measured form, which is in space group P-43n (COD 1007043).", "The band gap is indirect, from the zone-boundary point k = (0, 0, 0.5) to the zone-boundary point k = (1, 0, −0.5). The least direct gap lies at a point near k = (0.26, 0.13, 0.32). Here k is in the reciprocal axes of the conventional cell.", "Without a U, the gap in r²SCAN of a compound with moments on an open d shell can be several times too narrow."]}, "run_times": {"relaxation_and_ground_state": ["The learned potential PET-MAD, first guess at the structure, which DFT may not use (24 atoms): 10 s on 4 vCPUs (Intel Xeon).", "r²SCAN single point, 18 runs: from 8 s (24 atoms, 36 k-points, spin-polarised) to 52 s (48 atoms, 36 k-points, spin-polarised, light settings) on 16 vCPUs (AMD EPYC), summing to 7.3 min.", "r²SCAN relaxation, 3 runs (24 atoms, spin-polarised): from 11 s (36 k-points, 2 steps) to 31 s (60 k-points, 7 steps) on 16 vCPUs (AMD EPYC), summing to 61 s.", "r²SCAN single point with band energies, 3 runs (24 atoms, 120 k-points, spin-polarised): from 36 s (bands at 47 k-points) to 66 s (bands at 148 k-points) on 16 vCPUs (AMD EPYC), summing to 2.5 min.", "Together these used 2.9 vCPU-hours."]}}